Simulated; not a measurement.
{"formula": "MnCo3", "space_group": "Fm-3m", "property": "orbital make-up of the electronic states", "method": {"name": "r²SCAN, with Löwdin's projections of the states", "program": "our DFT code", "known_error": "In our tests on 61 crystals, our DFT code and VASP agreed within 0.05 eV on a centre and 1 point on a share nine times in ten, but another choice of orbitals often changes a share by 10 to 60% of itself, and typically moves a centre by 0.1 eV, or by 0.3 for an early metal's d and 0.7 for a metal's p."}, "notes": ["Our DFT code projects the states on free atoms' orbitals, made orthogonal by Löwdin's method, and our own script averages over energy, so counts and shares are approximate.", "A shell's centre is the mean energy of the middle 80% of its filled states, over all its element's atoms, and its marks are the means around their 10% and 90% points. Its count includes its share of the bonds, so a formally empty shell has one too.", "Energies are from the Fermi level, and states are counted down to −12 eV. A shell may have gaps between its marks, so its centre is a mean and needn't be a level. Weight in a distant band can pull a mark far out, and the centre too.", "Densities of states are of both spins, and are converged to about 5%, except beside narrow peaks and in dips. Those at the Fermi level are averaged over about 0.1 eV, so beside a steep edge they take in its tail.", "The rest of the states lies in shells that aren't named, such as most elements' outer s, or in no orbital, as between the atoms. Most metals' empty p shells aren't projected on, so their neighbours' counts and shares take in part of that weight.", "The remaining notes are on the crystal's structure and ground state.", "r²SCAN puts the magnetic metals Cr, Fe and Co too low in energy beside many of their compounds, so one that has been made can seem unstable, most of all where that element is among its competing phases.", "r²SCAN can give a metal moments that are too large, or that the real one lacks, and can choose the wrong order."], "structure": {"cell": {"a": 5.69}, "sites": [["Mn", "4a", 0, 0, 0], ["Co", "4b", 0.5, 0.5, 0.5], ["Co", "8c", 0.25, 0.25, 0.25]], "relaxed_in": "r²SCAN", "starting_structure": "a calculated one from the Alexandria database"}, "values": {"filled_shells": {"Mn 3d": {"electrons_per_atom": 5.8, "centre_eV": -2.4, "lower_mark_eV": -4.8, "upper_mark_eV": -1.1}, "Co 3d": {"electrons_per_atom": 7.7, "centre_eV": -3.0, "lower_mark_eV": -5.0, "upper_mark_eV": -1.2}}, "states_at_the_fermi_level_per_eV_per_atom": 0.65, "mean_states_per_eV_per_atom_in_ranges_from_the_fermi_level": {"−1.5 to 0 eV": 1.01, "−0.3 to 0 eV": 0.46, "0 to 0.3 eV": 0.85, "0 to 1.5 eV": 0.89}, "shares_at_the_fermi_level_percent": {"Co 3d": 75, "Mn 3d": 11, "the rest": 14}, "states_at_the_fermi_level_per_eV_per_atom_of_its_element": {"Mn 3d": 0.29, "Co 3d": 0.65}}, "ground_state": {"method": "r²SCAN", "program": "our DFT code", "energy_above_hull_meV_per_atom": 18, "magnetic_order": "ferromagnetic"}, "notes_on_the_results": {"notes": ["Within 1.5 eV of the Fermi level the density of states, per eV and atom and averaged over about 0.1 eV, is highest (2.45) at −1.30 eV. Within 1.5 eV of the Fermi level it is lowest (0.22) at the upper end of that range."]}, "run_times": {"this_property": ["Our DFT code, r²SCAN single point with density of states (4 atoms, 11×11×11 k-mesh, 20×20×20 k-mesh for the density of states, spin-polarised): 26 s on 4 vCPUs (Intel Xeon)."]}}